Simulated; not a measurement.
{"material": "amorphous SiO₂/largely crystalline HfO₂ with an oxide layer of Be", "family": "dipole layers between amorphous silica and largely crystalline hafnia", "design": {"dopant": "Be", "codopant": null, "share": 50}, "added_cations_1e14_per_cm2": {"Be": 7.26}, "method": "Learned potentials made this structure. NEP89 quenched the two films, and PET-MAD relaxed them, and then, with every mass set to 25 u, melted the middle of the stack at 5000 K, held it at 3200 K for 4.5 ps, cooled it to 1400 K in 9 ps and then to 100 K, and relaxed it. r²SCAN at 500 eV (PAW, Γ point, dipole correction) then relaxed it for up to 12 steps, towards 0.12 eV/Å. Atoms tagged 0 stayed where the potentials put them, and those tagged 2 moved as one body. The undoped stacks' and crystalline oxides' values were calculated beforehand in the DFT code, with the same PAW files. A threshold shift is the vacuum step of a blank, which is the same stack with a layer of HfO₂, less this stack's.", "check_against_measurements": "This method missed its check: for six elements, differences between mean shifts were 0.32 V off, where 0.25 was allowed and predicting no change gives 0.44. That supports a large change's direction, and not its size. The other quantities are unchecked. No measured shift was compared for Be.", "limits": "There is no silicon channel, gate metal or fixed charge, and the layer was put at the interface by hand. The potentials have no explicit long-range electrostatics. PET-MAD's energies favour large dipoles more than r²SCAN's do, so it probably exaggerates differences between layers. The slab's free faces can set its gap. The melt's height is fixed by an assumed volume for each oxide, which the added thickness mostly repeats.", "note": "This is one small glass. Its step scatters from glass to glass by 0.6 to 1.2 V, depending on the layer, so only the mean of many is a prediction. A state's shares are as the DFT code divides it among the atoms, and another division would give other shares.", "zero_of_the_shifts": "The blank only adds HfO₂ to HfO₂, which should shift nothing, yet its vacuum step lies 0.26 ± 0.05 V from that of the stack with no layer, for an unknown cause. So the zero of these shifts is unsure by about that much, and those from the blank were mostly more negative than the measured ones.", "threshold_shift_of_all_cells_V": {"mean": 0.151, "standard_error": 0.078, "cells": 127, "mean_from_the_stack_with_no_layer": 0.411}, "r2SCAN": {"vacuum_step_hafnia_less_silica_eV": 0.601, "slab_gap_eV": 4.251, "highest_filled_state_shares": {"Si": 0.0, "O": 0.96, "Hf": 0.03, "Be": 0.01}, "lowest_empty_state_shares": {"Si": 0.02, "O": 0.44, "Hf": 0.54, "Be": 0.01}, "threshold_shift_V": -0.997, "largest_force_left_eV_per_angstrom": 0.069, "dopants": {"Be": {"effective_coordination_number": 3.3, "oxygen_bond_angstrom": 1.585, "share_of_its_oxygens_on_Si": 0.62, "share_of_its_oxygens_on_Hf": 0.48}}, "Si_O_Si_bridges": 38, "oxygens_on_one_Si": 20, "O_O_bonds": 0}, "structure_from_the_learned_potentials": {"cell_angstrom": [10.5, 10.5, 28.0], "elements": "Si O O Si Si Si Si O O Si Si O Si O O O O O O Si O O Si O O O O Si O Si O Si O O O O O O Si O O O Si O Si O Si Si O Si O Si Si O O Si O O O O O O O Si O Si O O O O O O O O O O Hf O O O O O O Hf Hf O Hf Hf Hf Hf O Hf O O Hf Hf Hf O O O O O O Hf Hf O O O O O O O Hf O O Hf O O O O O Hf O Hf O O O O O O O Hf O Hf O Hf Hf O O O Hf O Hf Hf Be O O O O O Be Be O Be Be O O Be Be Be", "tags": "1110011111001010100011011001101010001010101110000111001010011011011101011112112112111111121112112111212211211121221112212111221212211211211122111111111111111111", "positions_angstrom": [[1.013, 9.488, 15.616], [4.96, 5.166, 10.227], [0.864, 6.628, 13.294], [3.596, 3.694, 6.415], [5.059, 10.08, 8.235], [9.1, 3.249, 11.868], [0.283, 7.109, 11.894], [8.736, 10.256, 12.792], [0.585, 1.606, 13.737], [3.26, 5.095, 14.231], [6.963, 6.134, 8.002], [6.933, 4.547, 8.293], [8.166, 8.795, 12.355], [4.485, 0.013, 5.024], [5.385, 7.389, 11.449], [4.47, 0.942, 7.539], [2.34, 8.717, 16.228], [0.477, 1.61, 7.682], [4.698, 9.013, 7.087], [1.615, 8.083, 6.874], [4.623, 4.176, 14.653], [10.401, 5.964, 9.064], [4.222, 6.594, 6.368], [10.038, 2.215, 11.138], [8.384, 3.941, 10.501], [10.227, 4.294, 7.024], [6.672, 10.283, 8.401], [4.236, 10.407, 12.394], [5.064, 2.724, 12.682], [5.058, 1.201, 6.022], [1.173, 9.556, 13.99], [3.952, 9.093, 5.623], [10.27, 10.392, 9.573], [4.401, 7.62, 5.087], [2.312, 8.982, 5.665], [0.42, 6.954, 6.801], [9.232, 7.612, 12.039], [8.428, 6.353, 7.3], [3.755, 4.365, 9.469], [5.656, 6.439, 7.11], [0.97, 8.033, 10.797], [4.059, 3.789, 7.962], [4.895, 2.345, 11.107], [3.581, 3.08, 10.459], [7.394, 3.34, 9.336], [4.502, 2.638, 5.571], [7.608, 0.792, 7.502], [0.862, 3.185, 7.499], [8.03, 2.126, 8.374], [6.1, 8.222, 10.234], [1.092, 0.546, 16.127], [1.127, 5.192, 9.749], [9.959, 5.845, 7.54], [2.048, 3.235, 6.399], [7.24, 9.046, 11.029], [10.395, 0.1, 7.936], [6.839, 7.171, 9.247], [1.39, 3.783, 8.926], [3.802, 5.15, 5.766], [4.902, 9.13, 9.571], [3.012, 0.844, 13.161], [8.996, 0.065, 7.073], [3.895, 6.066, 12.926], [5.13, 5.826, 11.693], [0.916, 9.347, 7.675], [1.395, 0.384, 13.108], [6.142, 2.633, 10.11], [3.591, 8.98, 12.284], [6.688, 1.162, 6.186], [2.682, 5.601, 9.662], [2.917, 7.122, 7.283], [0.631, 5.469, 11.271], [3.908, 0.219, 18.903], [3.472, 7.594, 19.278], [9.453, 2.674, 17.916], [6.8, 0.202, 22.976], [10.466, 4.293, 17.036], [10.206, 8.7, 16.057], [8.73, 5.978, 21.335], [9.804, 5.888, 15.819], [3.974, 0.184, 15.848], [9.994, 3.938, 20.594], [9.251, 7.592, 19.293], [7.747, 2.454, 16.832], [4.66, 4.13, 16.92], [7.889, 2.72, 12.831], [7.456, 0.231, 14.317], [5.511, 6.874, 18.346], [0.204, 2.306, 19.569], [5.328, 5.778, 21.845], [9.014, 9.873, 18.375], [5.652, 2.061, 19.801], [5.442, 0.194, 13.468], [3.641, 9.369, 21.803], [7.127, 9.792, 17.997], [10.372, 5.858, 19.998], [7.667, 7.556, 20.629], [8.098, 3.933, 15.499], [4.564, 0.744, 11.047], [3.979, 2.707, 18.535], [6.713, 4.779, 22.819], [3.82, 5.376, 18.252], [0.433, 7.479, 21.099], [5.56, 9.82, 21.785], [6.341, 7.586, 15.346], [6.378, 8.454, 19.294], [7.474, 2.644, 20.886], [6.265, 6.037, 20.036], [1.049, 0.091, 11.551], [0.908, 6.795, 17.982], [2.052, 2.441, 20.72], [6.337, 3.624, 17.793], [2.805, 0.513, 20.548], [6.126, 7.849, 21.955], [3.374, 2.636, 16.102], [9.443, 7.297, 17.244], [5.616, 5.9, 16.532], [6.446, 0.234, 20.168], [4.686, 4.065, 20.822], [7.424, 7.549, 17.18], [3.574, 6.51, 22.347], [2.961, 4.035, 19.849], [2.875, 5.774, 15.663], [2.731, 7.048, 17.372], [8.609, 9.235, 21.246], [9.953, 0.77, 20.69], [6.864, 9.665, 15.927], [8.965, 2.365, 22.925], [0.309, 3.099, 15.513], [1.901, 5.604, 20.313], [4.521, 1.256, 21.372], [2.899, 1.088, 17.402], [1.336, 3.738, 18.386], [8.242, 0.894, 21.806], [4.68, 8.223, 17.028], [10.195, 9.314, 20.057], [8.367, 4.021, 22.02], [9.289, 5.37, 18.273], [1.404, 0.828, 18.796], [6.596, 1.208, 17.942], [2.524, 7.637, 21.103], [1.519, 9.568, 20.851], [4.378, 1.776, 14.56], [6.694, 3.939, 13.885], [0.73, 9.45, 10.512], [4.535, 8.11, 14.573], [8.839, 1.156, 15.499], [10.069, 4.049, 12.987], [6.301, 2.082, 15.116], [7.303, 5.989, 14.505], [0.82, 5.101, 12.884], [4.016, 7.821, 13.161], [6.348, 5.082, 12.335], [10.45, 0.906, 10.764], [8.512, 5.385, 15.2], [2.018, 4.227, 13.614], [7.261, 8.563, 13.7], [0.624, 3.199, 13.975], [10.477, 1.534, 15.36], [3.968, 9.063, 15.819]]}, "structure_after_r2SCAN": {"cell_angstrom": [10.5, 10.5, 28.0], "elements": "Si O O Si Si Si Si O O Si Si O Si O O O O O O Si O O Si O O O O Si O Si O Si O O O O O O Si O O O Si O Si O Si Si O Si O Si Si O O Si O O O O O O O Si O Si O O O O O O O O O O Hf O O O O O O Hf Hf O Hf Hf Hf Hf O Hf O O Hf Hf Hf O O O O O O Hf Hf O O O O O O O Hf O O Hf O O O O O Hf O Hf O O O O O O O Hf O Hf O Hf Hf O O O Hf O Hf Hf Be O O O O O Be Be O Be Be O O Be Be Be", "tags": "1110011111001010100011011001101010001010101110000111001010011011011101011112112112111111121112112111212211211121221112212111221212211211211122111111111111111111", "positions_angstrom": [[1.041, 9.437, 15.497], [4.977, 5.253, 10.124], [0.872, 6.623, 13.262], [3.596, 3.694, 6.415], [5.059, 10.08, 8.235], [9.123, 3.227, 11.803], [0.325, 7.108, 11.849], [8.806, 10.248, 12.684], [0.604, 1.569, 13.625], [3.284, 5.054, 14.126], [6.963, 6.134, 8.002], [6.933, 4.547, 8.293], [8.222, 8.788, 12.269], [4.485, 0.013, 5.024], [5.444, 7.388, 11.472], [4.47, 0.942, 7.539], [2.367, 8.671, 16.109], [0.477, 1.61, 7.682], [4.698, 9.013, 7.087], [1.615, 8.083, 6.874], [4.646, 4.151, 14.546], [10.399, 5.965, 9.059], [4.222, 6.594, 6.368], [10.055, 2.217, 11.031], [8.398, 3.952, 10.462], [10.227, 4.294, 7.024], [6.672, 10.283, 8.401], [4.254, 10.39, 12.27], [5.093, 2.669, 12.625], [5.058, 1.201, 6.022], [1.208, 9.511, 13.87], [3.952, 9.093, 5.623], [10.245, 10.364, 9.556], [4.401, 7.62, 5.087], [2.312, 8.982, 5.665], [0.42, 6.954, 6.801], [9.266, 7.597, 11.928], [8.428, 6.353, 7.3], [3.764, 4.411, 9.443], [5.656, 6.439, 7.11], [1.028, 8.024, 10.754], [4.059, 3.789, 7.962], [4.89, 2.35, 11.053], [3.591, 3.163, 10.473], [7.398, 3.345, 9.32], [4.502, 2.638, 5.571], [7.608, 0.792, 7.502], [0.862, 3.185, 7.499], [8.03, 2.126, 8.374], [6.117, 8.221, 10.222], [1.113, 0.491, 16.007], [1.136, 5.197, 9.726], [9.959, 5.845, 7.54], [2.048, 3.235, 6.399], [7.264, 9.063, 10.971], [10.395, 0.1, 7.936], [6.853, 7.17, 9.24], [1.39, 3.783, 8.926], [3.802, 5.15, 5.766], [4.905, 9.103, 9.555], [3.044, 0.813, 13.071], [8.996, 0.065, 7.073], [3.902, 6.019, 12.815], [5.155, 5.814, 11.63], [0.916, 9.347, 7.675], [1.435, 0.356, 13.02], [6.132, 2.648, 10.064], [3.596, 8.972, 12.142], [6.688, 1.162, 6.186], [2.676, 5.633, 9.605], [2.917, 7.122, 7.283], [0.66, 5.468, 11.245], [3.943, 0.155, 18.77], [3.496, 7.556, 19.14], [9.473, 2.641, 17.804], [6.822, 0.145, 22.843], [10.489, 4.251, 16.921], [10.229, 8.655, 15.926], [8.752, 5.922, 21.203], [9.812, 5.845, 15.698], [4.004, 0.123, 15.726], [10.016, 3.881, 20.462], [9.269, 7.537, 19.164], [7.769, 2.422, 16.729], [4.681, 4.094, 16.804], [7.913, 2.68, 12.749], [7.495, 0.21, 14.217], [5.527, 6.833, 18.224], [0.227, 2.253, 19.451], [5.35, 5.722, 21.713], [9.025, 9.822, 18.247], [5.677, 2.02, 19.682], [5.484, 0.149, 13.315], [3.662, 9.313, 21.671], [7.139, 9.759, 17.884], [10.39, 5.803, 19.878], [7.688, 7.5, 20.497], [8.119, 3.901, 15.403], [4.514, 0.763, 10.922], [4.006, 2.65, 18.412], [6.734, 4.723, 22.687], [3.828, 5.327, 18.125], [0.454, 7.423, 20.967], [5.582, 9.764, 21.653], [6.358, 7.557, 15.232], [6.414, 8.397, 19.163], [7.496, 2.588, 20.753], [6.277, 5.985, 19.895], [1.099, 0.092, 11.459], [0.922, 6.758, 17.854], [2.074, 2.385, 20.588], [6.359, 3.595, 17.671], [2.826, 0.457, 20.415], [6.148, 7.792, 21.823], [3.404, 2.584, 15.985], [9.458, 7.256, 17.115], [5.638, 5.854, 16.401], [6.467, 0.177, 20.036], [4.708, 4.009, 20.69], [7.444, 7.514, 17.047], [3.595, 6.453, 22.215], [2.982, 3.979, 19.722], [2.896, 5.728, 15.553], [2.741, 7.001, 17.256], [8.63, 9.179, 21.114], [9.974, 0.713, 20.558], [6.875, 9.649, 15.811], [8.987, 2.309, 22.792], [0.334, 3.045, 15.41], [1.923, 5.548, 20.18], [4.542, 1.199, 21.239], [2.935, 1.037, 17.295], [1.366, 3.691, 18.256], [8.264, 0.838, 21.674], [4.718, 8.178, 16.879], [10.216, 9.256, 19.934], [8.388, 3.964, 21.888], [9.313, 5.324, 18.15], [1.434, 0.782, 18.665], [6.631, 1.182, 17.836], [2.545, 7.58, 20.971], [1.541, 9.512, 20.719], [4.412, 1.711, 14.478], [6.713, 3.903, 13.803], [0.766, 9.437, 10.46], [4.568, 8.084, 14.422], [8.876, 1.119, 15.391], [10.084, 4.026, 12.92], [6.338, 2.027, 15.01], [7.319, 5.95, 14.374], [0.827, 5.093, 12.847], [4.077, 7.818, 13.001], [6.348, 5.002, 12.224], [10.425, 0.868, 10.754], [8.524, 5.347, 15.081], [2.031, 4.199, 13.514], [7.339, 8.544, 13.619], [0.639, 3.152, 13.88], [10.492, 1.486, 15.262], [3.994, 9.007, 15.69]]}, "run_times": ["melt and quench of 2 cells with the learned potential PET-MAD, 64 runs (160 atoms): 2,552 to 5,423 s each on 4 vCPUs (AMD EPYC, Intel Xeon).", "r²SCAN relaxation, 127 runs (160 atoms): 100 to 763 s each on 16 vCPUs (AMD EPYC, Intel Xeon).", "HSE06 single point, 4 runs (160 atoms): 381 to 795 s each on 16 vCPUs (AMD EPYC, Intel Xeon)."]}